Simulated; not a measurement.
{"formula": "Ni7Pt5", "space_group": "Pmmm", "property": "band gap", "method": {"name": "HSE06, without phonons or spin–orbit coupling", "program": "dft", "known_error": "In our tests HSE06 closed several narrow gaps, of up to 0.3 eV, and an optical one of 0.75 eV. A zero can also be false where the real crystal has a lower symmetry."}, "notes": ["The remaining notes are on the crystal's structure and ground state.", "Another structure of this formula, one from Alexandria in space group P2, lies 12 meV per atom below the crystal.", "r²SCAN can give a metal moments that are too large, or that the real one lacks, and can choose the wrong order."], "structure": {"cell": {"a": 3.692, "b": 5.27, "c": 7.887}, "sites": [["Ni", "1a", 0, 0, 0], ["Ni", "2r", 0, 0.5, 0.3254], ["Ni", "4v", 0.5, 0.2505, 0.1597], ["Pt", "1e", 0, 0.5, 0], ["Pt", "2p", 0.5, 0.2564, 0.5], ["Pt", "2q", 0, 0, 0.3138]], "relaxed_in": "r²SCAN", "starting_structure": "a calculated one from the Alexandria database"}, "values": {"band_gap_eV": 0.0}, "ground_state": {"method": "r²SCAN", "program": "dft", "energy_above_hull_meV_per_atom": 36, "band_gap_eV": 0.0, "band_gap_with_spin_orbit_eV": 0.0, "magnetic_order": "ferromagnetic"}, "notes_on_the_results": {"notes": ["Neither spin has a gap at the Fermi level in HSE06."]}, "run_times": {"this_property": ["HSE06 single point with band energies (12 atoms, 108 k-points, bands at 16 k-points, spin-polarised): 1.8 min on 16 vCPUs (AMD EPYC).", "HSE06 single point (12 atoms, 108 k-points, spin-polarised): 87 s on 16 vCPUs (AMD EPYC).", "Together these used 52 vCPU-minutes."]}}